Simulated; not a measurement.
{"formula": "La3FeC4", "space_group": "C2/m", "property": "magnetic moments under pressure", "method": {"name": "r²SCAN, from cells of slightly less and more volume with the shape and atoms relaxed, at 0 K", "program": "dft", "known_error": "In our tests of r²SCAN on three strongly magnetic metals, the net moment's fall with pressure was within 12% of the measured one in two of them, but three times too small in YFe₂, and in 29 crystals whose d ln m/d ln V was 1 or more, another meta-GGA found no magnetic order in half, and typically differed by a factor of two in the rest."}, "notes": ["The remaining notes are on the crystal's structure and ground state.", "r²SCAN puts the magnetic metals Cr, Fe and Co too low in energy beside many of their compounds, so one that has been made can seem unstable, most of all where that element is among its competing phases.", "r²SCAN can give a metal moments that are too large, or that the real one lacks, and can choose the wrong order."], "caution": "The crystal's structure or ground state is in some doubt; see the notes after the results.", "structure": {"cell": {"a": 16.426, "b": 3.794, "c": 4.501, "beta": 99.48}, "sites": [["La", "2a", 0, 0, 0], ["La", "4i", 0.1742, 0, 0.7122], ["Fe", "2d", 0, 0.5, 0.5], ["C", "4i", 0.3352, 0, 0.7753], ["C", "4i", 0.4049, 0, 0.6582]], "relaxed_in": "r²SCAN", "starting_structure": "a calculated one from the Open Quantum Materials Database"}, "values": {"log_moment_slope_with_log_volume": 2.71, "hydrostatic_bulk_modulus_GPa": 85.7}, "ground_state": {"method": "r²SCAN", "program": "dft", "energy_above_hull_meV_per_atom": 38, "magnetic_order": "ferromagnetic", "kind_of_order_is_decided_in_this_method": false}, "notes_on_the_results": {"notes": ["With 2% less and more volume (steps of 0.02 in ln V), and the shape and atoms relaxed, in the same magnetic order, the pressure changes by +1.80 and −1.63 GPa, which is a bulk modulus of 85.7 GPa. Each 1% of volume changes a by 0.13%, b by 0.43% and c by 0.46%, and the angles too.", "The integral of the spin density's size, which is 0.24 μB per atom, changes by −5.47% when squeezed and by +5.35% when stretched, so d ln m/d ln V is 2.71. The net moment changes by −0.018 and +0.016 μB per formula unit.", "The remaining notes are on the crystal's structure and ground state.", "The crystal's relaxation began in space group P-1 with 8 atoms in the primitive cell, and ended within 0.03 Å of the higher symmetry of space group C2/m.", "The magnetic order is undecided, since the lowest states are too close to rank with confidence."]}, "run_times": {"this_property": ["r²SCAN relaxation in a fixed cell, 9 runs (8 atoms, 660 k-points, spin-polarised): from 54 s (1 step) to 2.2 min (5 steps) on 16 vCPUs, summing to 14 min."]}}